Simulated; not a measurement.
{"formula": "Mg2AgZnGa", "space_group": "P2_1/m", "property": "Bader charges", "method": {"name": "r²SCAN, with Bader's analysis of the density", "program": "our DFT code", "known_error": "In our tests on over 100 crystals, our DFT code's and VASP's mean charges of an element differed by 0.01 e in the median, and by about 0.3 e at most, in perchlorates, where our DFT code's match a calculation with all the electrons."}, "notes": ["A Bader charge is not an oxidation state: in a salt it's usually smaller, and in an alloy it also counts how the atoms share the space.", "Our own script averages the atoms' charges, and gives any maximum of the density on a bond between two like atoms of a non-metal or metalloid to those atoms.", "Electrons between the atoms, as in an electride, count as an atom's unless the density has a maximum there."], "structure": {"cell": {"a": 6.419, "b": 4.293, "c": 6.887, "beta": 107.81}, "sites": [["Mg", "2e", 0.0348, 0.25, 0.1832], ["Mg", "2e", 0.6127, 0.25, 0.375], ["Ag", "2e", 0.6768, 0.25, 0.8007], ["Zn", "2e", 0.0435, 0.25, 0.6023], ["Ga", "2e", 0.3337, 0.25, 0.9468]], "relaxed_in": "r²SCAN", "starting_structure": "a calculated one from the Alexandria database"}, "values": {"mean_charges_e": {"Mg": 1.54, "Ag": -1.61, "Zn": -0.91, "Ga": -0.56}, "mean_basin_volumes_Å3": {"Mg": 7.0, "Ag": 31.2, "Zn": 23.0, "Ga": 22.2}}, "ground_state": {"method": "r²SCAN", "program": "our DFT code", "energy_above_hull_meV_per_atom": 59, "magnetic_order": "none"}, "run_times": {"this_property": ["Our DFT code, r²SCAN single point with Bader charges (10 atoms, 480 k-points): 16 s on 16 vCPUs (AMD EPYC)."]}}